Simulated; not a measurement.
{"formula": "CdBe2Se3", "space_group": "Fdd2", "property": "doping limits", "method": {"name": "r²SCAN supercells of the charged native defects, at one k-point, corrected for their size, and set against HSE06's band edges", "program": "VASP 6.6.1, with our DFT code for the band edges and the permittivity, and pydefect 0.10.1 for the correction", "known_error": "Where two crystals' limits differed by 0.75 eV or more, the one with the lower value had reached the higher measured carrier density in 26 of 26 p-type pairs, mostly against three oxides, and 36 of 47 n-type ones, and in wide gaps the limits can be too hopeful by 0.7 eV or more."}, "notes": ["The limits are from vacancies of Cd, Be and Se; interstitial Cd, Be and Se; the antisites Se on Cd, Se on Be, Cd on Se and Be on Se. Net charges are in brackets, with any spin. With its electrons paired, each is taken at its usual charges, or, if it has none, at growing charges of both signs, up to one that is too great for it, and beyond 4 only as far as its ions' full charges lead. Unpaired electrons are tried where one of those states has a level for them. A listed state needn't be the defect's stable one anywhere in the gap, and at a high charge may include carriers that the host traps beside it. The supercell has 72 atoms, and its images lie 10.8 Å apart. There, at one mean-value k-point, away from Γ, VASP relaxed 97 defect structures with PBEsol, and then, with r²SCAN, each defect's best at each charge that it held. A relaxation stops, often at its first step in the second functional, once it is predicted to gain under 4 meV more in the first or 8 meV in the second, and that gain is counted. One that runs out of steps may have up to 50 meV left. The size correction (after Kumagai and Oba) uses a static permittivity of 8.8 to 9.3 by axis.", "A limit is the Fermi level at which the first of these native defects costs nothing, and says nothing of whether a dopant dissolves or is shallow.", "The remaining notes are on the crystal's structure and ground state.", "The gap in r²SCAN is typically 20 to 30% too narrow, by our tests."], "caution": "Some of these results are doubtful; see the notes after them.", "values": {"host_band_gap_eV": 3.34, "p_type_limit_above_valence_band_eV": -0.41, "n_type_limit_below_conduction_band_eV": 0.92, "growth_for_these_limits": "the best for each doping"}, "structure": {"cell": {"a": 7.817, "b": 23.376, "c": 10.769}, "sites": [["Cd", "16b", 0.0056, 0.172, 0], ["Be", "8a", 0, 0, 0.0007], ["Be", "8a", 0, 0, 0.4989], ["Be", "16b", 0.0016, 0.1649, 0.4972], ["Se", "16b", 0.0033, 0.2635, 0.1389], ["Se", "16b", 0.0268, 0.4243, 0.6218], ["Se", "16b", 0.0283, 0.082, 0.6102]], "relaxed_in": "r²SCAN", "starting_structure": "a calculated one from the Alexandria database"}, "ground_state": {"method": "r²SCAN", "program": "our DFT code", "energy_above_hull_meV_per_atom": 52, "magnetic_order": "none"}, "notes_on_the_results": {"notes": ["Aligned by the mean electrostatic potential, HSE06's valence-band top lies 0.31 eV below r²SCAN's, and its conduction-band bottom 0.11 eV above r²SCAN's, whose gap is 2.92 eV with the supercell's settings. The chemical potentials are bounded by the crystal's competing phases, calculated in our DFT code with r²SCAN at 0 K. Any lower form of its own formula is ignored. These energies put the crystal 52 meV per atom above its competing phases of other formulas, so it is taken as level with them, which narrows the chemical potentials' range or fixes them. No growth is in equilibrium with so unstable a crystal. Its own atoms' chemical potentials are on average 0.05 eV higher than those that are used, and one element's may be many times that, which could shift a limit either way.", "p-type limit: −0.41 eV, counted from the valence-band top into the gap, and so inside the band. Only with the Fermi level there would the Se vacancy (2+), Se on Cd (2+) and interstitial Be (2+) cost nothing. This is with chemical potentials, counted from the elements at 0 K, of −1.43 eV for Cd, −1.78 eV for Be and −0.10 eV for Se, in equilibrium with solid BeSe from the Materials Project and solid CdSe from the Materials Project.", "In that growth, with the Fermi level at the valence-band top, the formation energies, in the order in which the donors would pin it, are 0.82 eV for the Se vacancy (2+), 0.82 eV for Se on Cd (2+), 0.83 eV for interstitial Be (2+), 0.89 eV for Se on Be (2+), 3.39 eV for Be on Se (4+), 3.48 eV for Cd on Se (4+), 1.83 eV for interstitial Cd (2+), 1.11 eV for Se on Cd (+, spin 1/2), 2.38 eV for Cd on Se (2+), 3.70 eV for Be on Se (3+, spin 1/2), 1.28 eV for Se on Be (+, spin 1/2), 3.64 eV for Be on Se (2+), 2.29 eV for the Se vacancy (+, spin 1/2), 3.31 eV for interstitial Be (+, spin 1/2), 3.86 eV for interstitial Cd (+, spin 1/2), 4.04 eV for Cd on Se (+, spin 1/2) and 5.45 eV for Be on Se (+, spin 1/2). Where a defect costs more at a greater charge, by these energies it never takes that charge with the Fermi level in the gap. Around the Se vacancy (2+), its 3 nearest Be (at first 2.27 to 2.33 Å away) move about 0.65 Å outwards, and its nearest Cd (at first 2.61 Å away) moves about 0.45 Å outwards.", "n-type limit: 0.92 eV, counted from the conduction-band bottom into the gap. With the Fermi level there, the Be vacancy (2−) costs nothing. This is with chemical potentials, counted from the elements at 0 K, of 0.00 eV for Cd, −0.35 eV for Be and −1.53 eV for Se, in equilibrium with elemental Cd, solid BeSe from the Materials Project and solid CdSe from the Materials Project.", "In that growth, with the Fermi level at the conduction-band bottom, the formation energies, in the order in which the acceptors would pin it, are −1.85 eV for the Be vacancy (2−), −1.57 eV for the Cd vacancy (2−), 0.59 eV for the Se vacancy (2−), 1.41 eV for the Se vacancy (3−, spin 1/2), 2.64 eV for Be on Se (4−), 3.59 eV for Be on Se (5−, spin 1/2), 2.92 eV for Cd on Se (4−), 0.86 eV for the Be vacancy (−, spin 1/2), 2.61 eV for Cd on Se (3−, spin 1/2), 4.65 eV for Cd on Se (5−, spin 1/2), 0.98 eV for the Se vacancy (−, spin 1/2), 2.94 eV for Be on Se (3−, spin 1/2), 2.07 eV for interstitial Se (2−), 1.10 eV for the Cd vacancy (−, spin 1/2), 2.40 eV for Cd on Se (2−), 2.47 eV for Be on Se (2−), 2.48 eV for Cd on Se (−, spin 1/2), 2.73 eV for Be on Se (−, spin 1/2) and 3.20 eV for interstitial Se (−, spin 1/2). Where a defect costs more at a greater charge, by these energies it never takes that charge with the Fermi level in the gap. Around the Be vacancy (2−), its 4 nearest Se (at first 2.27 to 2.33 Å away) move about 0.1 Å outwards.", "HSE06 often falls short in a gap this wide. DD-RSH-CAM, a hybrid whose exact exchange follows the crystal's screening in r²SCAN, puts the band edges 3.8 eV apart, by our DFT code and without spin–orbit coupling. With its edges in place of HSE06's, the same defects would give a p-type limit of −0.21 eV and an n-type limit of 1.23 eV. In our tests on four oxides and nitrides, published n-type limits lay within about 0.2 eV of DD-RSH-CAM's, and three p-type ones between the two hybrids'.", "Se on Cd (4+), Se on Cd (3+), Se on Be (4+), Se on Be (3+) and Cd on Se (3+) are left out, since each doesn't hold that charge here, and takes electrons from the valence band or from distant atoms. Whether a defect holds a charge was tested only in PBEsol or r²SCAN, so a state that is left out might be held with the Fermi level between r²SCAN's band edge and HSE06's. The p-type limit lies beyond r²SCAN's own band edge, so such a state could pin the Fermi level sooner. A hole or an electron in a wide orbital that is made of a band's own states is taken to move with that band's edge from r²SCAN to HSE06. The formation energies above include that change, which is 0.31 eV for the Cd vacancy (−, spin 1/2), 0.31 eV for the Be vacancy (−, spin 1/2) and 0.11 eV for Cd on Se (5−, spin 1/2)."]}, "run_times": {"this_property": ["Our DFT code, r²SCAN single point (24 atoms, 25 k-points): 26 s on 4 vCPUs (AMD EPYC).", "Our DFT code, HSE06 single point with band energies (24 atoms, 25 k-points, bands at 2 k-points): 4.1 min on 16 vCPUs (AMD EPYC).", "Our DFT code, r²SCAN single point with band energies (24 atoms, 48 k-points, bands at 4 k-points): 36 s on 4 vCPUs (AMD EPYC).", "Our DFT code, r²SCAN DFPT Γ-point phonons, permittivity and Born charges with their ground state (24 atoms, 32 k-points, further k-points of its own for the field's response): 3.4 min on 16 vCPUs (AMD EPYC).", "pydefect, finite-size charge corrections, 133 runs: 2 to 4 s each on 4 vCPUs, summing to 5.9 min.", "Our DFT code, r²SCAN DFPT permittivity and Born charges with their ground state (24 atoms, 32 k-points, further k-points of its own for the field's response): 70 s on 16 vCPUs (AMD EPYC).", "Our DFT code, RPA@r²SCAN dielectric matrix at one q-point with its ground state (24 atoms, 2 k-points, 2,052 empty bands, 150 eV screening cutoff): 96 s on 16 vCPUs (AMD EPYC).", "Our DFT code, DD-RSH-CAM single point (24 atoms, 25 k-points): 3.7 min on 16 vCPUs (AMD EPYC).", "Our DFT code, DD-RSH-CAM's screened stand-in single point with band energies (24 atoms, 25 k-points, bands at 2 k-points): 4.6 min on 16 vCPUs (AMD EPYC).", "Its runs, timed or not, include those on the perfect crystal, and any on an element, but not those behind its hull of competing phases."]}}